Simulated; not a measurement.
{"formula": "Y5Pd6", "space_group": "Cmmm", "property": "optical response and colour of a metal", "method": {"name": "r²SCAN", "program": "dft", "known_error": "In our tests on 21 metals, its reflectance near 633 nm missed the measured one by 4 percentage points in the median, but by 19 to 28 in copper, TiN and AuAl₂, and in an earlier test by 38 in VN."}, "notes": ["The spectrum is that of independent particles, without local fields or spin–orbit coupling. The free electrons' damping isn't calculated, but taken as 0.1 eV. The transitions between bands are smeared by 0.1 eV, and their lifetimes, which would smooth peaks and dips, are left out.", "A reflectance is a flat surface's at normal incidence, and the colour is that of its mirror reflection in daylight. They and ε are means over polarisations. The film is free-standing and has that mean ε, and the sunlight is AM1.5G. The sphere is far smaller than the wavelength, and a value for a range is a mean over photon energy.", "The lowest plasmon is taken as the first energy at which ε₁ rises through zero with an ε₂ under 2, or under 5 if that zero is sharp. The strongest peak of energy loss can lie far higher. Over 8 eV ε₁ often grazes zero, so the plasmon can be many eV wide, and another zero could have counted. Its energy hasn't been tested against measurement."], "structure": {"cell": {"a": 4.325, "b": 29.58, "c": 3.769}, "sites": [["Y", "2a", 0, 0, 0], ["Y", "4i", 0, 0.3831, 0], ["Y", "4j", 0, 0.1987, 0.5], ["Pd", "4i", 0, 0.2811, 0], ["Pd", "4j", 0, 0.0993, 0.5], ["Pd", "4j", 0, 0.4564, 0.5]], "relaxed_in": "r²SCAN", "starting_structure": "a guess, made by putting other elements into a known structure and scaling its cell"}, "values": {"unscreened_plasma_energy_of_free_electrons_eV": 3.7, "least_unscreened_plasma_energy_over_polarisations_eV": 3.18, "polarisation_of_plasmon_and_onset": "along a", "lowest_plasmon_eV": 10.79, "interband_onset_eV": null, "reflectance_percent": {"450 nm": 49, "550 nm": 46, "633 nm": 52, "650 nm": 52}, "permittivity_at_633_nm": {"ε1": -1.1, "ε2": 16}, "interband_ε2": {"0.5 eV": 51, "0.75 eV": 36, "1 eV": 26, "1.25 eV": 22, "1.5 eV": 18, "2 eV": 16, "3 eV": 12, "5 eV": 6.0}, "plasmonic_quality_−ε1/ε2_at_633_nm": 0.07, "colour_CIELAB": {"L*": 75, "a*": 4, "b*": 0, "C*": 4}, "sunlight_absorbed_by_an_opaque_piece_percent": 44, "daylight_through_a_10_nm_film_percent": 31, "width_of_hyperbolic_range_eV": 0.0, "absorption_of_a_small_sphere_in_water_um2_per_um3": {"400 to 700 nm": 19, "700 to 1350 nm": 6.9}, "mean_interband_ε2_from_800_to_2500_nm": 29}, "ground_state": {"method": "r²SCAN", "program": "dft", "energy_above_hull_meV_per_atom": 53, "magnetic_order": "none"}, "notes_on_the_results": {"notes": ["The free electrons' plasma energy is 3.70 eV (4.4 along a, 3.2 along b and 3.4 along c). The plasmon is given for light polarised along a, where the crystal conducts best. That polarisation's ε₁ first rises through zero at 2.27 eV, but with an ε₂ of 12 that is too damped to count as a plasmon. The lowest zero that is sharp, or has little loss, is the plasmon at 10.79 eV.", "For light polarised along a, the ε₂ of the transitions between bands is already over 1 at 0.3 eV, the lowest energy that is looked at, so no onset is given. A clear window, in which it stays under 1 just above the plasmon, is looked for only where the plasmon lies under 5 eV.", "At 633 nm, by axis, ε is −2.4 + 16i along a, −2.2 + 14i along b and 1.2 + 18i along c. Depending on the polarisation, it reflects 54% along a, 51% along b and 51% along c, a contrast of 3 points.", "The absorption of a small sphere of it in water has no strong, clear peak between 0.5 and 5 eV, but rises to 84 μm² per μm³ by 5 eV. The sphere's plasmon needs ε₁ near −3.5 and a small ε₂.", "From 1.54 eV to 2.29 eV, ε₁ is negative for one polarisation and positive for another, and that is the widest of several such stretches. But to count as hyperbolic it has to be larger in size than ε₂ in both, and no such range is 0.05 eV wide. Within that stretch it comes nearest at 1.72 eV, where ε is −1.8 + 18i along a, −3.5 + 15i along b and 3.5 + 18i along c."]}, "run_times": {"this_property": ["r²SCAN single point with independent-particle optics (11 atoms, 224 k-points, 112-point k-mesh for the optics, 207 bands, k·p interpolation between the k-points): 3.2 min on 4 vCPUs (AMD EPYC)."]}}